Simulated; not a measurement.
{"formula": "Ag7Ga2Al2", "space_group": "Imm2", "property": "electric field gradients and quadrupole couplings", "method": {"name": "r²SCAN", "program": "dft", "known_error": "In our tests on 74 crystals, 83 quadrupole couplings of various elements lay typically 10% from the measured ones, and within 25% four times in five, though small ones can be far off."}, "notes": ["The gradients are for atoms at rest. Vzz is the tensor's principal value of largest size. A coupling is the size of eQVzz/h, for the isotope's tabulated quadrupole moment Q (Stone, IAEA, INDC(NDS)-0833, 2021). A site's number counts its element's sites in the structure's order."], "caution": "Some of these results are doubtful; see the notes after them.", "values": {"sites": {"Ag1": {"Vzz_1e21_V_per_m2": -2.43, "asymmetry": 0.03}, "Ag2": {"Vzz_1e21_V_per_m2": -1.04, "asymmetry": 0.9}, "Ag3": {"Vzz_1e21_V_per_m2": 3.06, "asymmetry": 0.22}, "Ag4": {"Vzz_1e21_V_per_m2": 4.18, "asymmetry": 0.08}, "Ga": {"Vzz_1e21_V_per_m2": 4.37, "asymmetry": 0.86, "isotope": "69Ga", "quadrupole_coupling_size_MHz": 18.1, "highest_NQR_line_MHz": 10.1}, "Al1": {"Vzz_1e21_V_per_m2": -0.6, "asymmetry": 0.49, "Vzz_axis": "along b", "isotope": "27Al", "quadrupole_coupling_size_MHz": 2.14, "highest_NQR_line_MHz": 0.616}, "Al2": {"Vzz_1e21_V_per_m2": 1.29, "asymmetry": 0.9, "Vzz_axis": "along a", "isotope": "27Al", "quadrupole_coupling_size_MHz": 4.57, "highest_NQR_line_MHz": 1.23}}}, "structure": {"cell": {"a": 4.342, "b": 12.661, "c": 6.815}, "sites": [["Ag", "2a", 0, 0, 0], ["Ag", "4d", 0, 0.1568, 0.3077], ["Ag", "4d", 0, 0.3488, 0.5272], ["Ag", "4d", 0, 0.3594, 0.0914], ["Ga", "4d", 0, 0.1887, 0.8086], ["Al", "2a", 0, 0, 0.5903], ["Al", "2b", 0, 0.5, 0.7967]], "relaxed_in": "r²SCAN", "starting_structure": "a calculated one from the Alexandria database"}, "ground_state": {"method": "r²SCAN", "program": "dft", "energy_above_hull_meV_per_atom": 57, "magnetic_order": "none"}, "notes_on_the_results": {"notes": ["At Al1, a coarser mesh of k-points changes the gradient by 6%.", "By Löwdin's projections, Al1's p orbital along the axis of Vzz holds 0.86 electrons, and the two across it 0.81 each on average; Al2's p orbital along the axis of Vzz holds 0.84 electrons, and the two across it 0.93 each on average. These counts move charge from anions to cations, so they compare only between sites with like neighbours, and to about 0.03 electron. In our tests an imbalance of under 0.2 electron followed the gradient poorly.", "At Ag1, Ag2, Ag3, Ag4 and Ga, a coarser mesh of k-points may change the gradient by up to a quarter, or by 0.04 × 10²¹ V/m² where it is small.", "Where the asymmetry is near 1, Vzz's sign and axis say little."]}, "run_times": {"this_property": ["r²SCAN single point with electric field gradients (11 atoms, 1,080 k-points): 27 s on 16 vCPUs (AMD EPYC).", "r²SCAN single point with electric field gradients (11 atoms, 480 k-points): 47 s on 4 vCPUs (AMD EPYC).", "r²SCAN single point (11 atoms, 480 k-points): 74 s on 4 vCPUs (AMD EPYC).", "Together these used 15 vCPU-minutes."]}}